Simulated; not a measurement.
{"formula": "La3WN5", "space_group": "I4/mcm", "property": "phonon spectrum", "method": {"name": "harmonic phonons by finite displacements in r²SCAN", "program": "Our DFT code for the forces and phonopy 4.13 for the interpolation, with our own scripts for the force constants and sums", "known_error": "In our tests of r²SCAN, 11 of 136 crystals with a measured structure had an imaginary mode, and in 7 crystals whose lowest mode was at 20i to 73i cm⁻¹, VASP's lay within 9 cm⁻¹ of it."}, "notes": ["The force constants are from frozen waves at 4 distinct wavevectors, on a superlattice that is at least 13 Å across.", "The LO–TO splitting is from Born charges and ε∞ found by perturbation theory in our DFT code with r²SCAN.", "The zone's boundary is listed only where a wave doubles the cell.", "The dispersion's lines are in the reciprocal axes of the conventional cell, and run from Γ up to the wave that doubles the primitive cell. A point with * is interpolated, which is least sure for the lowest branches, and can make a real mode imaginary. At ζ = 0 the longitudinal modes have their shift for that direction.", "A negative frequency is an imaginary one.", "Wavevectors q are in the reciprocal axes of the conventional cell.", "The values leave out spin–orbit coupling."], "caution": "Some of these results are doubtful; see the notes after them.", "values": {"has_imaginary_modes": true, "most_imaginary_frequency_cm-1": -152, "most_imaginary_at": "q = (0, 0, 1)", "highest_frequency_cm-1": 952, "optical_frequencies_at_gamma_cm-1": [-117, -25, 59, 84, 84, 85, 85, 98, 98, 101, 101, 118, 124, 133, 134, 136, 136, 141, 150, 150, 153, 153, 169, 174, 216, 220, 221, 221, 241, 270, 270, 289, 289, 306, 336, 344, 353, 353, 422, 430, 446, 446, 448, 759, 759, 765, 779, 795, 795, 942, 946], "frequencies_at_zone_boundary_cm-1": {"q = (0, 0, 1)": [-152, 38, 52, 52, 58, 69, 69, 77, 80, 80, 101, 101, 108, 108, 123, 123, 123, 131, 134, 149, 149, 160, 160, 164, 171, 172, 173, 197, 197, 198, 265, 265, 296, 306, 308, 314, 314, 358, 361, 361, 366, 387, 413, 422, 422, 447, 758, 758, 767, 801, 801, 861, 946, 952], "q = (1/2, 1/2, 0)": [-117, 15, 42, 69, 76, 79, 88, 89, 91, 93, 93, 99, 102, 107, 108, 113, 119, 125, 132, 148, 160, 160, 161, 168, 175, 180, 185, 186, 188, 200, 226, 259, 291, 316, 322, 334, 338, 338, 341, 358, 373, 375, 381, 415, 445, 476, 755, 766, 768, 797, 809, 815, 943, 951], "q = (1/2, 0, 1/2)": [-67, -67, 59, 59, 66, 66, 85, 85, 89, 89, 104, 104, 110, 110, 113, 113, 127, 127, 136, 136, 158, 158, 162, 162, 179, 179, 197, 197, 201, 201, 235, 235, 286, 286, 325, 325, 352, 352, 365, 365, 395, 395, 406, 406, 431, 431, 760, 760, 781, 781, 822, 822, 947, 947]}, "dispersion_cm-1": {"(ζ, 0, 0)": {"ζ = 0": [-117, -25, 0, 0, 0, 59, 84, 84, 85, 85, 98, 101, 101, 118, 124, 132, 133, 134, 136, 141, 150, 150, 151, 153, 169, 174, 174, 216, 220, 221, 221, 241, 270, 286, 289, 306, 336, 344, 353, 353, 393, 421, 430, 446, 448, 453, 759, 759, 765, 779, 795, 851, 942, 946], "ζ = 1/2*": [-122, 39, 51, 60, 72, 75, 81, 87, 88, 94, 100, 102, 102, 109, 113, 113, 126, 127, 139, 146, 150, 156, 167, 168, 170, 185, 185, 195, 201, 210, 236, 245, 272, 310, 313, 332, 338, 356, 364, 369, 386, 393, 412, 413, 422, 440, 756, 764, 767, 790, 822, 824, 943, 950], "ζ = 1": [-152, 38, 52, 52, 58, 69, 69, 77, 80, 80, 101, 101, 108, 108, 123, 123, 123, 131, 134, 149, 149, 160, 160, 164, 171, 172, 173, 197, 197, 198, 265, 265, 296, 306, 308, 314, 314, 358, 361, 361, 366, 387, 413, 422, 422, 447, 758, 758, 767, 801, 801, 861, 946, 952]}, "(ζ, ζ, 0)": {"ζ = 0": [-117, -25, 0, 0, 0, 59, 84, 84, 85, 85, 98, 101, 101, 118, 124, 132, 133, 134, 136, 141, 150, 150, 151, 153, 169, 174, 174, 216, 220, 221, 221, 241, 270, 286, 289, 306, 336, 344, 353, 353, 393, 421, 430, 446, 448, 453, 759, 759, 765, 779, 795, 851, 942, 946], "ζ = 1/4*": [-114, 25, 48, 50, 63, 70, 71, 90, 90, 93, 97, 102, 105, 110, 123, 123, 127, 136, 137, 141, 147, 153, 157, 163, 178, 180, 191, 192, 209, 218, 220, 247, 250, 290, 306, 328, 340, 341, 347, 392, 393, 403, 405, 410, 452, 458, 757, 762, 767, 788, 796, 839, 942, 949], "ζ = 1/2": [-117, 15, 42, 69, 76, 79, 88, 89, 91, 93, 93, 99, 102, 107, 108, 113, 119, 125, 132, 148, 160, 160, 161, 168, 175, 180, 185, 186, 188, 200, 226, 259, 291, 316, 322, 334, 338, 338, 341, 358, 373, 375, 381, 415, 445, 476, 755, 766, 768, 797, 809, 815, 943, 951]}, "(0, 0, ζ)": {"ζ = 0": [-25, 0, 0, 0, 31, 59, 84, 84, 85, 85, 98, 98, 101, 101, 118, 124, 133, 134, 136, 136, 141, 150, 150, 153, 153, 169, 177, 220, 221, 221, 241, 270, 270, 289, 289, 306, 306, 344, 353, 353, 365, 421, 430, 446, 446, 448, 759, 759, 779, 795, 795, 857, 942, 946], "ζ = 1/2*": [-81, 34, 40, 40, 58, 63, 75, 75, 81, 81, 85, 91, 91, 112, 112, 123, 134, 139, 139, 140, 140, 150, 152, 155, 155, 170, 179, 212, 212, 212, 268, 268, 274, 299, 299, 301, 304, 354, 359, 359, 362, 408, 423, 434, 434, 447, 758, 758, 773, 799, 799, 859, 946, 947], "ζ = 1": [-152, 38, 52, 52, 58, 69, 69, 77, 80, 80, 101, 101, 108, 108, 123, 123, 123, 131, 134, 149, 149, 160, 160, 164, 171, 172, 173, 197, 197, 198, 265, 265, 296, 306, 308, 314, 314, 358, 361, 361, 366, 387, 413, 422, 422, 447, 758, 758, 767, 801, 801, 861, 946, 952]}}, "density_of_states": {"bin_width_cm-1": 50, "percent_of_modes": [2, 16, 17, 14, 6, 4, 8, 7, 6, 1, 0, 0, 0, 0, 0, 8, 3, 0, 3, 1], "percent_imaginary": 2.8}, "mean_frequency_cm-1": null, "zero_point_energy_meV_per_atom": null, "vibrational_entropy_J_per_K_mol_atoms": null, "isochoric_heat_capacity_J_per_K_mol_atoms": null}, "structure": {"cell": {"a": 6.953, "c": 11.781}, "sites": [["La", "4a", 0, 0, 0.25], ["La", "8h", 0.1793, 0.6793, 0], ["W", "4b", 0, 0.5, 0.25], ["N", "4c", 0, 0, 0], ["N", "16l", 0.1493, 0.6493, 0.3462]], "relaxed_in": "r²SCAN", "starting_structure": "a calculated one from the Open Quantum Materials Database"}, "ground_state": {"method": "r²SCAN", "program": "our DFT code", "energy_above_hull_meV_per_atom": 26, "magnetic_order": "none"}, "notes_on_the_results": {"notes": ["There are imaginary modes at 4 of the 4 wavevectors that were calculated. The lowest calculated mode is 152i cm⁻¹ at the zone-boundary point q = (0, 0, 1). It has 84% of its kinetic energy on N and 16% on La. N moves furthest. So the crystal would distort at 0 K, unless zero-point motion prevents it. Heat can make such a structure stable, which harmonic phonons can't show.", "The optical frequencies at Γ are without the shift of the longitudinal modes, which takes none above the highest.", "The sums over the modes don't count as values, since they need every mode to be real. With every imaginary mode, which is 2.8% of all, taken as a real one of the same size, the sums over the zone give a mean frequency of 294 cm⁻¹, a zero-point energy of 54.7 meV per atom, and at 298 K an entropy of 27.5 and a heat capacity of 20.4 J/(K·mol of atoms). The lowest gap in the spectrum runs from 476 to 755 cm⁻¹.", "The remaining notes are on the crystal's structure and ground state.", "The crystal lies 26 meV per atom above another structure of this formula, one from our own calculations in space group P6_3mc.", "At its size, the gap in r²SCAN is typically 20 to 40% too narrow, by our tests, and can be under half the real one."]}, "run_times": {"this_property": ["Our DFT code, r²SCAN single point (18 atoms, 128 k-points): 32 s on 4 vCPUs (AMD EPYC).", "Our DFT code, r²SCAN single point, 41 runs: from 15 s (18 atoms, 128 k-points) to 1.7 min (36 atoms, 64 k-points) on 16 vCPUs, summing to 30 min.", "Our DFT code, r²SCAN DFPT permittivity and Born charges with their ground state (18 atoms, 75 k-points, further k-points of its own for the field's response): 32 s on 16 vCPUs (AMD EPYC).", "phonopy, phonon spectrum and thermal properties from given force constants (18 atoms): 3 s on 4 vCPUs (AMD EPYC).", "phonopy, phonon density of states from given force constants (18 atoms): 2 s on 4 vCPUs (AMD EPYC).", "phonopy, phonon dispersion from given force constants (18 atoms): 1 s on 4 vCPUs (AMD EPYC).", "Together these used 8.2 vCPU-hours."]}}